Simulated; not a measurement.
{"formula": "La3Pd4Sb4", "space_group": "Immm", "property": "electric field gradients and quadrupole couplings", "method": {"name": "r²SCAN", "program": "our DFT code", "known_error": "In our tests on 74 crystals, 83 quadrupole couplings of various elements lay typically 10% from the measured ones, and within 25% four times in five, though small ones can be far off."}, "notes": ["The gradients are for atoms at rest. Vzz is the tensor's principal value of largest size. A coupling is the size of eQVzz/h, for the isotope's tabulated quadrupole moment Q (Stone, IAEA, INDC(NDS)-0833, 2021). A site's number counts its element's sites in the structure's order.", "Spin–orbit coupling is left out, which can move the gradients at and beside Sb. In our tests it moved some heavy elements' by next to nothing, and Bi's in Bi₂Se₃ by over half."], "caution": "Some of these results are doubtful; see the notes after them.", "structure": {"cell": {"a": 4.412, "b": 4.628, "c": 26.568}, "sites": [["La", "2a", 0, 0, 0], ["La", "4j", 0.5, 0, 0.3454], ["Pd", "4i", 0, 0, 0.2529], ["Pd", "4j", 0.5, 0, 0.0957], ["Sb", "4i", 0, 0, 0.4458], ["Sb", "4j", 0.5, 0, 0.1942]], "relaxed_in": "r²SCAN", "starting_structure": "a calculated one from the Alexandria database"}, "values": {"sites": {"La1": {"Vzz_1e21_V_per_m2": 4.4, "asymmetry": 0.47, "isotope": "139La", "quadrupole_coupling_size_MHz": 21.9, "highest_NQR_line_MHz": 4.59}, "La2": {"Vzz_1e21_V_per_m2": -1.62, "asymmetry": 0.54, "isotope": "139La", "quadrupole_coupling_size_MHz": 8.05, "highest_NQR_line_MHz": 1.67}, "Pd1": {"Vzz_1e21_V_per_m2": -0.49, "asymmetry": 0.29, "isotope": "105Pd", "quadrupole_coupling_size_MHz": 7.8, "highest_NQR_line_MHz": 2.3}, "Pd2": {"Vzz_1e21_V_per_m2": 8.05, "asymmetry": 0.03, "isotope": "105Pd", "quadrupole_coupling_size_MHz": 129, "highest_NQR_line_MHz": 38.5}, "Sb1": {"Vzz_1e21_V_per_m2": 27.3, "asymmetry": 0.06, "Vzz_axis": "along c", "isotope": "121Sb", "quadrupole_coupling_size_MHz": 359, "highest_NQR_line_MHz": 108}, "Sb2": {"Vzz_1e21_V_per_m2": -6.09, "asymmetry": 0.21, "Vzz_axis": "along a", "isotope": "121Sb", "quadrupole_coupling_size_MHz": 80.0, "highest_NQR_line_MHz": 23.8}}}, "ground_state": {"method": "r²SCAN", "program": "our DFT code", "energy_above_hull_meV_per_atom": 39, "magnetic_order": "none"}, "notes_on_the_results": {"notes": ["By Löwdin's projections, Sb1's p orbital along the axis of Vzz holds 1.01 electrons, and the two across it 1.33 each on average; Sb2's p orbital along the axis of Vzz holds 1.26 electrons, and the two across it 1.20 each on average. These counts move charge from anions to cations, so they compare only between sites with like neighbours, and to about 0.03 electron. In our tests such counts followed large changes of a gradient, but not always those of about 10%.", "The gradient at Pd1 and Pd2 is what is left of large parts that cancel. In our repeats of gradients over 0.3 × 10²¹ V/m² that passed our other checks, our DFT code's and VASP's sizes differed by over a quarter at 3 of 36 sites of Pd and 12 of 55 of Pt.", "At La1, La2, Pd1 and Pd2, a coarser mesh of k-points may change the gradient by up to a quarter, or by 0.04 × 10²¹ V/m² where it is small."]}, "run_times": {"this_property": ["Our DFT code, r²SCAN single point with electric field gradients, 2 runs (11 atoms): 14 s (432 k-points) and 21 s (675 k-points) on 16 vCPUs (AMD EPYC).", "Our DFT code, r²SCAN single point (11 atoms, 432 k-points): 12 s on 16 vCPUs (AMD EPYC).", "Together these used 13 vCPU-minutes."]}}